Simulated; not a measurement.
{"formula": "Li3Nb4O12", "space_group": "P1", "property": "electric field gradients and quadrupole couplings", "method": {"name": "r²SCAN", "program": "dft", "known_error": "In our tests on 74 crystals, none a known magnet or with a U, 83 quadrupole couplings lay typically 10% from the measured ones, but small ones can be far off, and in four salts with nearly degenerate d orbitals Fe's Mössbauer splittings were mostly 1.6 to 3 times too large."}, "notes": ["The gradients are for atoms at rest. Vzz is the tensor's principal value of largest size. A coupling is the size of eQVzz/h, for the isotope's tabulated quadrupole moment Q (Stone, IAEA, INDC(NDS)-0833, 2021). A site's number counts its element's sites in the structure's order.", "The gradients are those of the magnetic state, whose order, uneven filling of the orbitals or slight distortion can give a site a gradient or an asymmetry that the structure's symmetry forbids. Where it makes a site's atoms differ, the largest is given. An NQR line leaves out the hyperfine field of that order, which would split it.", "The remaining notes are on the crystal's structure and ground state.", "Where the moments lie on non-metals, the gap in r²SCAN can be far narrower than a hybrid functional's.", "r²SCAN can choose the wrong magnetic order, or give one to a crystal that really has none."], "caution": "Some of these results are doubtful; see the notes after them.", "structure": {"cell": {"a": 5.143, "b": 5.173, "c": 9.713, "alpha": 75.17, "beta": 75.68, "gamma": 60.61}, "sites": [["Li", "1a", 0, 0, 0], ["Li", "1a", 0.2585, 0.2605, 0.241], ["Li", "1a", 0.7341, 0.7716, 0.742], ["Nb", "1a", 0.0667, 0.1507, 0.6737], ["Nb", "1a", 0.34, 0.3749, 0.9183], ["Nb", "1a", 0.6149, 0.6181, 0.1674], ["Nb", "1a", 0.8779, 0.8717, 0.404], ["O", "1a", 0.0701, 0.4904, 0.5645], ["O", "1a", 0.0905, 0.7402, 0.8201], ["O", "1a", 0.2408, 0.8651, 0.3079], ["O", "1a", 0.3357, 0.1062, 0.8184], ["O", "1a", 0.3515, 0.5953, 0.0679], ["O", "1a", 0.4883, 0.8896, 0.5726], ["O", "1a", 0.6011, 0.9837, 0.0634], ["O", "1a", 0.6084, 0.2311, 0.3081], ["O", "1a", 0.7255, 0.3588, 0.8178], ["O", "1a", 0.8617, 0.6032, 0.3104], ["O", "1a", 0.8645, 0.0647, 0.5706], ["O", "1a", 0.9879, 0.3522, 0.066]], "relaxed_in": "r²SCAN", "starting_structure": "a calculated one from the Alexandria database"}, "values": {"sites": {"Li1": {"Vzz_1e21_V_per_m2": 0.107, "asymmetry": 0.18, "isotope": "7Li", "quadrupole_coupling_size_MHz": 0.103, "highest_NQR_line_MHz": 0.052}, "Li2": {"Vzz_1e21_V_per_m2": 0.089, "asymmetry": 0.3, "isotope": "7Li", "quadrupole_coupling_size_MHz": 0.086, "highest_NQR_line_MHz": 0.044}, "Li3": {"Vzz_1e21_V_per_m2": -0.052, "asymmetry": 0.39, "isotope": "7Li", "quadrupole_coupling_size_MHz": 0.05, "highest_NQR_line_MHz": 0.026}, "Nb1": {"Vzz_1e21_V_per_m2": 4.52, "asymmetry": 0.76, "Vzz_axis": "at 72° to its shortest bond (to O)", "isotope": "93Nb", "quadrupole_coupling_size_MHz": 35.0, "highest_NQR_line_MHz": 5.55}, "Nb2": {"Vzz_1e21_V_per_m2": -2.62, "asymmetry": 0.79, "Vzz_axis": "at 49° to its shortest bond (to O)", "isotope": "93Nb", "quadrupole_coupling_size_MHz": 20.3, "highest_NQR_line_MHz": 3.2}, "Nb3": {"Vzz_1e21_V_per_m2": 3.56, "asymmetry": 0.55, "Vzz_axis": "at 67° to its shortest bond (to O)", "isotope": "93Nb", "quadrupole_coupling_size_MHz": 27.5, "highest_NQR_line_MHz": 4.47}, "Nb4": {"Vzz_1e21_V_per_m2": 4.96, "asymmetry": 0.34, "Vzz_axis": "towards a neighbouring O", "isotope": "93Nb", "quadrupole_coupling_size_MHz": 38.4, "highest_NQR_line_MHz": 6.33}, "O1": {"Vzz_1e21_V_per_m2": -2.8, "asymmetry": 0.83, "isotope": "17O", "quadrupole_coupling_size_MHz": 1.73, "highest_NQR_line_MHz": 0.472}, "O2": {"Vzz_1e21_V_per_m2": 1.3, "asymmetry": 0.52, "isotope": "17O", "quadrupole_coupling_size_MHz": 0.802, "highest_NQR_line_MHz": 0.23}, "O3": {"Vzz_1e21_V_per_m2": 2.03, "asymmetry": 0.51, "isotope": "17O", "quadrupole_coupling_size_MHz": 1.25, "highest_NQR_line_MHz": 0.36}, "O4": {"Vzz_1e21_V_per_m2": -2.72, "asymmetry": 0.61, "isotope": "17O", "quadrupole_coupling_size_MHz": 1.68, "highest_NQR_line_MHz": 0.475}, "O5": {"Vzz_1e21_V_per_m2": 2.0, "asymmetry": 0.52, "isotope": "17O", "quadrupole_coupling_size_MHz": 1.24, "highest_NQR_line_MHz": 0.355}, "O6": {"Vzz_1e21_V_per_m2": 21.3, "asymmetry": 0.4, "isotope": "17O", "quadrupole_coupling_size_MHz": 13.2, "highest_NQR_line_MHz": 3.84}, "O7": {"Vzz_1e21_V_per_m2": -1.66, "asymmetry": 0.69, "isotope": "17O", "quadrupole_coupling_size_MHz": 1.03, "highest_NQR_line_MHz": 0.287}, "O8": {"Vzz_1e21_V_per_m2": 1.98, "asymmetry": 0.59, "isotope": "17O", "quadrupole_coupling_size_MHz": 1.22, "highest_NQR_line_MHz": 0.347}, "O9": {"Vzz_1e21_V_per_m2": 1.98, "asymmetry": 0.37, "isotope": "17O", "quadrupole_coupling_size_MHz": 1.22, "highest_NQR_line_MHz": 0.358}, "O10": {"Vzz_1e21_V_per_m2": -2.58, "asymmetry": 0.57, "isotope": "17O", "quadrupole_coupling_size_MHz": 1.6, "highest_NQR_line_MHz": 0.454}, "O11": {"Vzz_1e21_V_per_m2": -3.24, "asymmetry": 0.56, "isotope": "17O", "quadrupole_coupling_size_MHz": 2.01, "highest_NQR_line_MHz": 0.572}, "O12": {"Vzz_1e21_V_per_m2": 2.06, "asymmetry": 0.84, "isotope": "17O", "quadrupole_coupling_size_MHz": 1.28, "highest_NQR_line_MHz": 0.347}}}, "ground_state": {"method": "r²SCAN", "program": "dft", "energy_above_hull_meV_per_atom": 87, "magnetic_order": "antiferromagnetic", "kind_of_order_is_decided_in_this_method": false}, "notes_on_the_results": {"notes": ["By Löwdin's projections, Nb1's d orbitals hold 3.05 electrons, and dxy + dx²−y² − (dxz + dyz)/2 − dz² is +0.08, with z along the axis of Vzz; Nb3's d orbitals hold 3.01 electrons, and dxy + dx²−y² − (dxz + dyz)/2 − dz² is +0.04, with z along the axis of Vzz; Nb4's d orbitals hold 3.01 electrons, and dxy + dx²−y² − (dxz + dyz)/2 − dz² is +0.01, with z along the axis of Vzz. These counts move charge from anions to cations, so they compare only between sites with like neighbours, and to about 0.03 electron. A positive imbalance makes Vzz more positive, but uneven p orbitals, which aren't counted, often outweigh it.", "Where the asymmetry is near 1, Vzz's sign and axis say little.", "The remaining notes are on the crystal's structure and ground state.", "The crystal's relaxation began in space group R3 with 19 atoms in the primitive cell, and didn't keep that symmetry.", "Against the structure on which the magnetic orders were first compared, the lowest one's relaxation strains the crystal by up to 1.3% and shifts atoms by up to 0.19 Å."]}, "run_times": {"this_property": ["r²SCAN single point with electric field gradients (38 atoms, 256 k-points, spin-polarised): 3.5 min on 16 vCPUs (AMD EPYC).", "r²SCAN single point (38 atoms, 256 k-points, spin-polarised): 4.3 min on 16 vCPUs (AMD EPYC).", "Together these used 2.1 vCPU-hours."]}}